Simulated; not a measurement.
{"formula": "Y2Ti2O7", "space_group": "Cmc2_1", "property": "refractive index and optical absorption", "method": {"name": "r²SCAN by independent particles, moved to HSE06's gap, without excitons, local fields, phonons or spin–orbit coupling", "program": "dft", "known_error": "In our tests on 54 crystals with direct gaps over 1.2 eV, it missed the refractive index measured below the gap by 3% on average, while Abbe numbers were about a quarter too high, and absorption near the edge was often only half the measured."}, "notes": ["The onsets share the error of HSE06's gap. In our tests on 35 oxides of early transition metals to which it gave over 4 eV, HSE06's gap was always wider than the measured one, mostly an edge of absorption, by 1.0 eV on average.", "Coordinates of k are in the reciprocal axes of the conventional cell.", "The remaining notes are on the crystal's structure and ground state.", "In a wide-gap oxide of Ti, V, Nb, Ta, Mo or W, the gap in r²SCAN is typically 0 to 15% below the measured edge of absorption, by our tests."], "caution": "The crystal's structure or ground state is in some doubt; see the notes after the results.", "structure": {"cell": {"a": 3.704, "b": 25.003, "c": 5.611}, "sites": [["Y", "4a", 0, 0.0472, 0], ["Y", "4a", 0, 0.206, 0.4433], ["Ti", "4a", 0, 0.3377, 0.5011], ["Ti", "4a", 0, 0.4338, 0.0271], ["O", "4a", 0, 0.046, 0.5845], ["O", "4a", 0, 0.1476, 0.0683], ["O", "4a", 0, 0.2771, 0.707], ["O", "4a", 0, 0.2982, 0.235], ["O", "4a", 0, 0.3711, 0.8945], ["O", "4a", 0, 0.4113, 0.3652], ["O", "4a", 0, 0.4789, 0.7551]], "relaxed_in": "r²SCAN", "starting_structure": "a guess, made by putting other elements into another crystal's structure, and relaxing or resizing it with learned potentials"}, "values": {"refractive_index_at_long_wavelengths": 2.11, "electronic_permittivity": 4.46, "refractive_index_at_589_nm": 2.16, "refractive_index_at_589_nm_by_polarisation": {"along a": 2.15, "along b": 2.18, "along c": 2.16}, "birefringence_at_long_wavelengths": 0.027, "birefringence_at_589_nm": 0.028, "abbe_number": 32, "onset_of_direct_absorption_at_1_per_μm_eV": 5.05, "onset_above_band_gap_eV": 0.08, "onset_of_direct_absorption_at_10_per_μm_eV": 5.48, "direct_absorption_at_589_nm_per_μm": 0, "efficiency_of_an_ideal_solar_cell_0.5_μm_thick_by_direct_absorption_percent": 0.0}, "measured": ["Measured on Y2Ti2O7 (Fd-3m): refractive index 2.34 (quoted bulk value)."], "ground_state": {"method": "r²SCAN", "program": "dft", "energy_above_hull_meV_per_atom": 61, "magnetic_order": "none"}, "notes_on_the_results": {"notes": ["Every transition is moved up by 1.26 eV, which makes the least direct gap 5.04 eV, as in HSE06. The band gap in HSE06 is 4.97 eV, and without phonons nothing is absorbed between the two.", "The transition across r²SCAN's least direct gap, at a point near k = (0, 0, 0.43), is weak: its Kane energy 2|p|²/m is 0.22 eV, as a mean over polarisations (0.66 along a, 0.00 along b and 0.00 along c). Several states lie at each end, and the Kane energy is summed over those at one end. The first transition at that point whose mean Kane energy is 1 eV or more lies 1.27 eV higher.", "Some polarisation reaches 1 per μm at 5.04 eV, and at 5.38 eV all of them do, a spread of 0.34 eV. By axis, it is first reached at 5.04 eV along a, 5.38 eV along b and 5.34 eV along c.", "Up to 12 eV, the mean ε₂, smoothed, has peaks of 5.8 at 6.3 eV, 5.7 at 7.5 eV and 6.3 at 8.8 eV.", "The remaining notes are on the crystal's structure and ground state.", "The crystal lies 61 meV per atom above another structure of this formula, one built by analogy with a form of Nd₂Ti₂O₇, in space group P2_1.", "Another structure of this formula, a measured one (COD 4030878) in space group Fd-3m, lies 52 meV per atom below the crystal."]}, "run_times": {"this_property": ["HSE06 single point with band energies (22 atoms, 36 k-points, bands at 7 k-points): 57 s on 16 vCPUs (AMD EPYC).", "r²SCAN single point with independent-particle optics, 2 runs (22 atoms, 80 k-points): 51 s (1 k-point for the optics, 76 empty bands) and 9.2 min (100 empty bands) on 4 vCPUs (AMD EPYC).", "Together these used 55 vCPU-minutes."]}}